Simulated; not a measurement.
{"material": "Pd₂Ga on InP(001)", "family": "metallic compounds on III–V and II–VI semiconductors", "design": {"semiconductor": "InP", "face": "(001)", "contact": "Pd2Ga"}, "name": "Pd₂Ga on InP(001)", "semiconductor": "InP", "semiconductor_face": "(001)", "contact": "Pd2Ga", "contact_structure": "relaxed from COD 8102983", "contact_space_group": "Pnma", "spin": "none, so any magnetic order is left out", "terminating_element": null, "segregated_element": null, "method": "Periodic cells of alternating semiconductor and contact, each with two interfaces and its own orientation of the contact, which takes the strain. The learned potential PET-MAD chose each cell's endings and arrangement. Our DFT code then relaxed all but the semiconductor's middle in r²SCAN (PAW, 480 eV). A barrier joins r²SCAN's Fermi level to the bulk's HSE06 band edges through the electrostatic potential in that middle, with spin–orbit coupling in the valence edge. It and the interface energy are means of the cell's two interfaces. The interface energy is against the bulk semiconductor and the strained contact, whose strain energy is the learned potential's, at the chemical potentials given, which are in the middle of any range that is left free, and against the pure element for any added atoms. That with no reservoir has each cell at the potentials that favour it least, of those that the two crystals allow. A relaxation has settled once its forces are under 0.12 eV/Å and the next step promises under 0.03 eV, or once they are under 0.35 eV/Å and two steps have gained under 0.03 eV.", "check_against_measurements": {"summary": "This method failed its comparison with measurements on such contacts. Against 47 published barriers of cleanly laid contacts on III–V crystals, nearly all pure metals and two on an antimony-covered face, it was 0.30 eV off (root mean square), and 0.19 eV too low on average. The difference between two contacts on one crystal was 0.22 eV off, which is worse than the 0.17 eV of predicting none, though the difference between two semiconductors under one metal did beat that. These compounds, the ordered alloys and interface energies are unchecked. So these values are this method's, and aren't known to be a real contact's.", "properties": {}}, "notes": ["every interface is clean and at 0 K; the search lets the outer 3 to 4 Å of each crystal mix, which for a reactive metal can take up most or all of the contact, as that may be only 11 Å thick", "the search is short and can miss the lowest arrangement, and the barriers have no image lowering or band bending", "the k-mesh is shifted to leave out the zone's centre, so states at a band's very edge aren't sampled; a negative barrier means that the Fermi level lies in the band, and its size is rough", "VASP supplied the band edges' small steps from the k-mesh to the true extrema, and the spin–orbit shift"], "caution": "Some of these results are doubtful; see the notes after them.", "electron_barrier_eV": 0.44, "hole_barrier_eV": 0.9, "hse06_band_gap_eV": 1.34, "interface_energy_J_per_m2": 0.75, "interface_energy_with_no_reservoir_J_per_m2": 1.32, "values_are": "means over the cells", "cells_without_a_result": 0, "barrier_standard_error_eV": 0.14, "barrier_standard_error_is": "from the 0.14 eV by which such a contact's cells usually scatter", "chemical_potentials_against_the_elements_eV": {"In": -0.38, "P": -0.38, "Pd": -0.49, "Ga": -0.98}, "cells": [{"contact_face": "(001)", "contact_strains_percent": [6.5, -2.9], "area_angstrom2": 69.7, "formula": "Ga24In37P33Pd55", "electron_barrier_eV": 0.44, "hole_barrier_eV": 0.9, "interface_energy_J_per_m2": 0.75, "k_mesh": [4, 2, 1], "largest_force_eV_per_angstrom": 0.058, "relaxation_settled": true, "thickest_mixed_layer_angstrom": 1.7, "contact_atoms": 79, "contact_atoms_over_3.6_angstrom_from_the_semiconductors": 56, "structure_from_the_learned_potential": {"lattice_angstrom": [[4.174, 4.174, 0.0], [-8.349, 8.349, 0.0], [0.404, -4.616, 42.632]], "species": ["Ga", "Ga", "Ga", "Pd", "Pd", "Pd", "Pd", "Pd", "Pd", "Ga", "Ga", "Ga", "Pd", "Pd", "Pd", "Pd", "Pd", "Pd", "In", "In", "In", "In", "In", "P", "P", "P", "P", "In", "In", "In", "In", "P", "P", "P", "P", "In", "In", "In", "In", "P", "P", "P", "P", "In", "In", "In", "In", "P", "P", "P", "P", "In", "In", "In", "In", "P", "P", "P", "P", "In", "In", "In", "In", "P", "P", "P", "P", "In", "In", "In", "In", "P", "P", "P", "P", "In", "In", "In", "In", "P", "P", "P", "P", "Pd", "In", "In", "In", "In", "Pd", "P", "Pd", "Pd", "Pd", "Pd", "Pd", "Ga", "Ga", "Ga", "Pd", "Pd", "Pd", "Pd", "Pd", "Pd", "Ga", "Ga", "Ga", "Pd", "Pd", "Pd", "Pd", "Pd", "Pd", "Ga", "Ga", "Ga", "Pd", "Pd", "Pd", "Pd", "Pd", "Pd", "Ga", "Ga", "Ga", "Pd", "Pd", "Pd", "Pd", "Pd", "Pd", "Ga", "Ga", "Ga", "Pd", "Pd", "Pd", "Pd", "Pd", "Pd", "Ga", "Ga", "Ga", "Pd", "Pd", "Pd", "Pd", "Pd", "Pd"], "cartesian_positions_angstrom": [[-5.684, 6.41, -15.049], [-2.818, 3.601, -14.968], [-0.05, 0.836, -14.924], [-0.468, 5.949, -14.641], [2.298, 3.201, -14.514], [-3.292, 8.808, -14.516], [-0.587, 8.688, -13.739], [-3.349, 11.464, -13.579], [2.278, 5.937, -13.531], [-2.348, 6.906, -13.167], [0.439, 4.114, -13.02], [-5.169, 9.674, -12.972], [-4.846, 7.156, -12.721], [-2.068, 4.445, -12.572], [0.667, 1.648, -12.37], [0.048, 6.532, -12.019], [2.878, 3.727, -11.808], [-2.972, 8.95, -11.522], [-4.46, 4.978, -11.125], [-7.0, 7.397, -10.992], [-1.722, 2.148, -10.73], [-1.702, 6.055, -10.173], [1.84, 2.134, -10.018], [-2.163, 8.36, -9.145], [2.114, 4.365, -8.878], [-2.014, 3.964, -8.806], [-6.298, 8.341, -8.738], [4.12, 4.183, -7.313], [0.038, 4.205, -7.326], [-0.06, 8.352, -7.493], [-4.097, 8.332, -7.429], [0.012, 2.104, -5.87], [-0.017, 6.314, -5.912], [-4.167, 6.24, -5.953], [-4.174, 10.404, -5.913], [-2.087, 10.436, -4.428], [-6.262, 10.436, -4.428], [2.087, 6.262, -4.428], [-2.087, 6.262, -4.428], [-6.262, 8.349, -2.952], [2.087, 4.174, -2.952], [-2.087, 4.174, -2.952], [-2.087, 8.349, -2.952], [0.0, 8.349, -1.476], [-4.174, 8.349, -1.476], [4.174, 4.174, -1.476], [0.0, 4.174, -1.476], [-4.174, 6.262, 0.0], [-4.174, 10.436, 0.0], [0.0, 2.087, 0.0], [0.0, 6.262, 0.0], [2.087, 6.262, 1.476], [-2.087, 6.262, 1.476], [-2.087, 10.436, 1.476], [2.087, 2.087, 1.476], [-2.087, 4.174, 2.952], [-2.087, 8.349, 2.952], [-6.262, 8.349, 2.952], [2.087, 4.174, 2.952], [4.174, 4.174, 4.428], [0.0, 4.174, 4.428], [0.0, 8.349, 4.428], [-4.174, 8.349, 4.428], [-0.0, 2.088, 5.903], [0.022, 6.258, 5.91], [-4.189, 6.261, 5.896], [-4.178, 10.437, 5.912], [-2.091, 10.456, 7.393], [2.076, 2.091, 7.387], [2.11, 6.263, 7.406], [-2.094, 6.24, 7.34], [-2.085, 8.319, 8.808], [-2.072, 4.193, 8.868], [2.109, 4.168, 8.882], [-6.292, 8.366, 8.883], [-4.156, 8.389, 10.297], [-0.026, 8.269, 10.295], [0.026, 4.239, 10.355], [4.163, 4.153, 10.43], [-4.298, 6.232, 11.701], [-0.134, 2.156, 11.788], [-4.011, 10.36, 11.907], [0.133, 6.295, 11.943], [-6.195, 7.253, 12.835], [-2.182, 5.926, 13.02], [2.023, 1.993, 13.108], [-1.89, 2.277, 13.705], [-1.058, 9.248, 14.023], [-3.811, 9.872, 14.42], [-7.528, 8.1, 14.5], [-0.334, 6.752, 14.667], [2.642, 3.89, 14.879], [-2.387, 4.586, 15.335], [-5.182, 7.499, 15.572], [0.443, 1.892, 15.61], [0.11, 4.399, 15.918], [-2.711, 7.067, 16.013], [-5.499, 9.932, 16.296], [1.913, 6.172, 16.438], [-0.839, 8.923, 16.597], [-3.608, 11.726, 16.725], [-3.518, 8.992, 17.473], [-0.775, 6.225, 17.46], [1.944, 3.512, 17.592], [-3.119, 3.844, 17.898], [-5.87, 6.631, 17.984], [-0.437, 1.123, 17.979], [-3.394, 6.359, 18.506], [-6.222, 9.154, 18.603], [-0.666, 3.608, 18.483], [-1.344, 8.456, 19.395], [-4.133, 11.219, 19.434], [1.431, 5.702, 19.371], [-3.839, 8.733, 19.958], [1.728, 3.184, 20.026], [-1.069, 5.959, 19.933], [-5.629, 6.946, 20.417], [-0.074, 1.383, 20.408], [-2.864, 4.17, 20.364], [-2.956, 6.842, 21.365], [-5.728, 9.622, 21.407], [-0.19, 4.071, 21.351], [-4.745, 5.046, 21.788], [-7.531, 7.834, 21.797], [-1.984, 2.275, 21.762], [-3.076, 9.498, 22.363], [2.486, 3.941, 22.378], [-0.305, 6.724, 22.328], [-5.165, 7.412, 23.266], [0.4, 1.857, 23.23], [-2.391, 4.636, 23.24], [-2.672, 7.147, 23.814], [-5.445, 9.911, 23.856], [0.128, 4.36, 23.795], [-0.872, 8.936, 24.241], [-3.641, 11.701, 24.243], [1.903, 6.155, 24.21], [-3.543, 9.027, 25.24], [2.019, 3.472, 25.223], [-0.766, 6.261, 25.171], [-5.927, 6.651, 25.66], [-0.356, 1.092, 25.569], [-3.16, 3.873, 25.646], [-3.428, 6.378, 26.214], [-6.193, 9.153, 26.241], [-0.668, 3.583, 26.135], [-1.336, 8.476, 27.116], [-4.096, 11.223, 27.097], [1.43, 5.693, 27.063]]}, "structure_relaxed_in_r2scan": {"lattice_angstrom": [[4.174, 4.174, 0.0], [-8.349, 8.349, 0.0], [0.391, -4.612, 42.69]], "species": ["Ga", "Ga", "Ga", "Pd", "Pd", "Pd", "Pd", "Pd", "Pd", "Ga", "Ga", "Ga", "Pd", "Pd", "Pd", "Pd", "Pd", "Pd", "In", "In", "In", "In", "In", "P", "P", "P", "P", "In", "In", "In", "In", "P", "P", "P", "P", "In", "In", "In", "In", "P", "P", "P", "P", "In", "In", "In", "In", "P", "P", "P", "P", "In", "In", "In", "In", "P", "P", "P", "P", "In", "In", "In", "In", "P", "P", "P", "P", "In", "In", "In", "In", "P", "P", "P", "P", "In", "In", "In", "In", "P", "P", "P", "P", "Pd", "In", "In", "In", "In", "Pd", "P", "Pd", "Pd", "Pd", "Pd", "Pd", "Ga", "Ga", "Ga", "Pd", "Pd", "Pd", "Pd", "Pd", "Pd", "Ga", "Ga", "Ga", "Pd", "Pd", "Pd", "Pd", "Pd", "Pd", "Ga", "Ga", "Ga", "Pd", "Pd", "Pd", "Pd", "Pd", "Pd", "Ga", "Ga", "Ga", "Pd", "Pd", "Pd", "Pd", "Pd", "Pd", "Ga", "Ga", "Ga", "Pd", "Pd", "Pd", "Pd", "Pd", "Pd", "Ga", "Ga", "Ga", "Pd", "Pd", "Pd", "Pd", "Pd", "Pd"], "cartesian_positions_angstrom": [[-5.67, 6.43, -15.059], [-2.805, 3.613, -14.997], [-0.042, 0.84, -14.949], [-0.461, 5.952, -14.676], [2.304, 3.187, -14.546], [-3.303, 8.809, -14.52], [-0.574, 8.702, -13.75], [-3.329, 11.475, -13.579], [2.284, 5.954, -13.533], [-2.341, 6.895, -13.234], [0.431, 4.104, -13.091], [-5.166, 9.683, -12.991], [-4.826, 7.166, -12.707], [-2.069, 4.476, -12.546], [0.66, 1.659, -12.361], [0.046, 6.519, -12.046], [2.868, 3.696, -11.849], [-2.974, 8.973, -11.539], [-4.48, 4.972, -11.139], [-7.01, 7.439, -10.99], [-1.7, 2.133, -10.728], [-1.708, 6.045, -10.171], [1.765, 2.188, -9.994], [-2.155, 8.353, -9.137], [2.1, 4.398, -8.834], [-2.017, 3.945, -8.802], [-6.288, 8.368, -8.738], [4.132, 4.174, -7.31], [0.026, 4.204, -7.306], [-0.073, 8.341, -7.493], [-4.097, 8.322, -7.423], [0.012, 2.098, -5.862], [-0.019, 6.315, -5.898], [-4.168, 6.231, -5.945], [-4.174, 10.397, -5.905], [-2.087, 10.436, -4.428], [-6.262, 10.436, -4.428], [2.087, 6.262, -4.428], [-2.087, 6.262, -4.428], [-6.262, 8.349, -2.952], [2.087, 4.174, -2.952], [-2.087, 4.174, -2.952], [-2.087, 8.349, -2.952], [0.0, 8.349, -1.476], [-4.174, 8.349, -1.476], [4.174, 4.174, -1.476], [0.0, 4.174, -1.476], [-4.174, 6.262, 0.0], [-4.174, 10.436, 0.0], [0.0, 2.087, 0.0], [0.0, 6.262, 0.0], [2.087, 6.262, 1.476], [-2.087, 6.262, 1.476], [-2.087, 10.436, 1.476], [2.087, 2.087, 1.476], [-2.087, 4.174, 2.952], [-2.087, 8.349, 2.952], [-6.262, 8.349, 2.952], [2.087, 4.174, 2.952], [4.174, 4.174, 4.428], [0.0, 4.174, 4.428], [0.0, 8.349, 4.428], [-4.174, 8.349, 4.428], [0.001, 2.088, 5.894], [0.022, 6.26, 5.901], [-4.19, 6.264, 5.891], [-4.178, 10.436, 5.904], [-2.092, 10.457, 7.381], [2.077, 2.086, 7.374], [2.11, 6.261, 7.394], [-2.09, 6.24, 7.332], [-2.079, 8.325, 8.792], [-2.068, 4.192, 8.844], [2.111, 4.162, 8.856], [-6.302, 8.367, 8.868], [-4.156, 8.386, 10.258], [-0.013, 8.285, 10.279], [0.029, 4.223, 10.324], [4.154, 4.15, 10.416], [-4.248, 6.25, 11.683], [-0.141, 2.148, 11.782], [-4.044, 10.356, 11.869], [0.174, 6.283, 11.878], [-6.215, 7.189, 12.797], [-2.113, 5.876, 12.981], [2.005, 1.985, 13.131], [-1.925, 2.291, 13.694], [-1.003, 9.268, 14.028], [-3.853, 9.886, 14.383], [-7.452, 8.087, 14.517], [-0.362, 6.756, 14.718], [2.623, 3.911, 14.903], [-2.38, 4.588, 15.31], [-5.194, 7.518, 15.542], [0.449, 1.888, 15.581], [0.115, 4.384, 15.947], [-2.718, 7.042, 16.042], [-5.501, 9.936, 16.314], [1.915, 6.183, 16.445], [-0.839, 8.914, 16.59], [-3.614, 11.723, 16.724], [-3.528, 8.967, 17.464], [-0.794, 6.204, 17.491], [1.922, 3.496, 17.606], [-3.116, 3.854, 17.908], [-5.873, 6.62, 17.972], [-0.44, 1.114, 17.988], [-3.403, 6.36, 18.537], [-6.219, 9.14, 18.608], [-0.675, 3.597, 18.527], [-1.358, 8.444, 19.357], [-4.154, 11.208, 19.411], [1.428, 5.701, 19.345], [-3.838, 8.743, 19.979], [1.731, 3.188, 20.059], [-1.063, 5.961, 19.972], [-5.649, 6.932, 20.405], [-0.081, 1.38, 20.412], [-2.885, 4.164, 20.386], [-2.961, 6.854, 21.379], [-5.726, 9.62, 21.427], [-0.186, 4.078, 21.375], [-4.767, 5.037, 21.791], [-7.547, 7.82, 21.796], [-1.999, 2.262, 21.763], [-3.073, 9.498, 22.408], [2.484, 3.943, 22.416], [-0.317, 6.731, 22.38], [-5.169, 7.406, 23.248], [0.398, 1.856, 23.217], [-2.394, 4.642, 23.234], [-2.694, 7.13, 23.855], [-5.46, 9.9, 23.892], [0.112, 4.344, 23.84], [-0.866, 8.94, 24.269], [-3.64, 11.709, 24.261], [1.896, 6.16, 24.226], [-3.55, 9.019, 25.261], [2.015, 3.474, 25.249], [-0.787, 6.253, 25.211], [-5.925, 6.672, 25.659], [-0.348, 1.109, 25.567], [-3.147, 3.88, 25.668], [-3.438, 6.37, 26.302], [-6.195, 9.156, 26.311], [-0.672, 3.588, 26.216], [-1.343, 8.491, 27.128], [-4.101, 11.229, 27.116], [1.426, 5.705, 27.069]]}}], "notes_on_the_results": {"notes": ["in its cell the two crystals have mixed, so the interface isn't abrupt: the barrier there is that of the mixed layer found, and not of the contact's own crystal and face, and the interface energy includes the heat of that reaction, as far as this thin cell and short search let it go", "the search could add or remove atoms at the chemical potentials given, as if from a reservoir, and the interface energy includes what that gained; had the two crystals been their only source, with pure elements left over, the same cells would give 1.32 J/m², or less if those elements reacted in turn"]}, "run_times": ["structure search with the learned potential PET-MAD (149 atoms): 984 s on 16 vCPUs (AMD EPYC).", "r²SCAN relaxation in our DFT code (149 atoms): 205 s on 16 vCPUs (Intel Xeon).", "r²SCAN single point in our DFT code (149 atoms): 628 s on 16 vCPUs (AMD EPYC)."]}